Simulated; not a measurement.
{"formula": "Y6PtSe2S3", "space_group": "C2/m", "property": "orbital make-up of the electronic states", "method": {"name": "r²SCAN, with Löwdin's projections of the states", "program": "our DFT code", "known_error": "In our tests on 61 crystals, our DFT code and VASP agreed within 0.05 eV on a centre and 1 point on a share nine times in ten, but another choice of orbitals often changes a share by 10 to 60% of itself, and typically moves a centre by 0.1 eV, or by 0.3 for an early metal's d and 0.7 for a metal's p."}, "notes": ["Our DFT code projects the states on free atoms' orbitals, made orthogonal by Löwdin's method, and our own script averages over energy, so counts and shares are approximate.", "A shell's centre is the mean energy of the middle 80% of its filled states, over all its element's atoms, and its marks are the means around their 10% and 90% points. Its count includes its share of the bonds, so a formally empty shell has one too.", "Energies are from the Fermi level, and states are counted down to −12 eV, or −17 for Y 4d, Se 4p and S 3p. A shell may have gaps between its marks, so its centre is a mean and needn't be a level. Weight in a distant band can pull a mark far out, and the centre too.", "Densities of states are of both spins, and are converged to about 5%, except beside narrow peaks and in dips. Those at the Fermi level are averaged over about 0.1 eV, so beside a steep edge they take in its tail.", "The rest of the states lies in shells that aren't named, such as most elements' outer s, or in no orbital, as between the atoms. Most metals' empty p shells aren't projected on, so their neighbours' counts and shares take in part of that weight.", "The d shell of Y is wide enough to take in part of the neighbours' states, so its weight in the filled states and at the Fermi level can be too high.", "These states are calculated without spin–orbit coupling, which would split Pt 5d and Se 4p."], "structure": {"cell": {"a": 17.531, "b": 3.951, "c": 8.098, "beta": 103.01}, "sites": [["Y", "4i", 0.1634, 0, 0.5948], ["Y", "4i", 0.1657, 0, 0.0735], ["Y", "4i", 0.4971, 0, 0.2405], ["Pt", "2a", 0, 0, 0], ["Se", "4i", 0.3317, 0, 0.6608], ["S", "2c", 0, 0, 0.5], ["S", "4i", 0.3293, 0, 0.1663]], "relaxed_in": "r²SCAN", "starting_structure": "a calculated one from the Alexandria database"}, "values": {"filled_shells": {"Y 4d": {"electrons_per_atom": 2.1, "centre_eV": null, "lower_mark_eV": null, "upper_mark_eV": -0.3}, "Pt 5d": {"electrons_per_atom": 8.9, "centre_eV": -3.73, "lower_mark_eV": -4.5, "upper_mark_eV": -3.3}, "Se 4p": {"electrons_per_atom": 4.6, "centre_eV": -4.93, "lower_mark_eV": -6.2, "upper_mark_eV": -3.8}, "S 3p": {"electrons_per_atom": 4.7, "centre_eV": -5.35, "lower_mark_eV": -6.3, "upper_mark_eV": -4.2}}, "states_at_the_fermi_level_per_eV_per_atom": 0.46, "mean_states_per_eV_per_atom_in_ranges_from_the_fermi_level": {"−1.5 to 0 eV": 0.33, "−0.3 to 0 eV": 0.39, "0 to 0.3 eV": 0.48, "0 to 1.5 eV": 0.55}, "shares_at_the_fermi_level_percent": {"Y 4d": 76, "S 3p": 4, "Se 4p": 3, "Pt 5d": 2, "the rest": 15}, "states_at_the_fermi_level_per_eV_per_atom_of_its_element": {"Y 4d": 0.69, "Pt 5d": 0.13, "Se 4p": 0.071, "S 3p": 0.081}}, "ground_state": {"method": "r²SCAN", "program": "our DFT code", "energy_above_hull_meV_per_atom": 21, "magnetic_order": "none"}, "notes_on_the_results": {"notes": ["Part of Y 4d lies far down, among the s bands, which pull its lower mark down to −9.9 eV, and can pull its centre too, which comes out at −3.54 eV, so neither is given as a value.", "Within 1.5 eV of the Fermi level the density of states, per eV and atom and averaged over about 0.1 eV, is highest (0.76) at +1.30 eV. Within 1.5 eV of the Fermi level it is lowest (0.021) at the lower end of that range."]}, "run_times": {"this_property": ["Our DFT code, r²SCAN single point with density of states (12 atoms, 405 k-points, 2,601-point k-mesh for the density of states): 2.5 min on 16 vCPUs (Intel Xeon)."]}}